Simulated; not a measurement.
{"formula": "CrPN3", "space_group": "Amm2", "property": "orbital make-up of the electronic states", "method": {"name": "r²SCAN, with Löwdin's projections of the states", "program": "our DFT code", "known_error": "In our tests on 61 crystals, our DFT code and VASP agreed within 0.05 eV on a centre and 1 point on a share nine times in ten, but another choice of orbitals often changes a share by 10 to 60% of itself, and typically moves a centre by 0.1 eV, or by 0.3 for an early metal's d and 0.7 for a metal's p."}, "notes": ["Our DFT code projects the states on free atoms' orbitals, made orthogonal by Löwdin's method, and our own script averages over energy, so counts and shares are approximate.", "A shell's centre is the mean energy of the middle 80% of its filled states, over all its element's atoms, and its marks are the means around their 10% and 90% points. Its count includes its share of the bonds, so a formally empty shell has one too.", "Energies are from the Fermi level, and states are counted down to −12 eV. A shell may have gaps between its marks, so its centre is a mean and needn't be a level. Weight in a distant band can pull a mark far out, and the centre too.", "Densities of states are of both spins, and are converged to about 5%, except beside narrow peaks and in dips. Those at the Fermi level are averaged over about 0.1 eV, so beside a steep edge they take in its tail.", "The rest of the states lies in shells that aren't named, such as most elements' outer s, or in no orbital, as between the atoms. Most metals' empty p shells aren't projected on, so their neighbours' counts and shares take in part of that weight.", "The remaining notes are on the crystal's structure and ground state.", "r²SCAN can give a metal moments that are too large, or that the real one lacks, and can choose the wrong order."], "caution": "Some of these results are doubtful; see the notes after them.", "structure": {"cell": {"a": 2.742, "b": 5.22, "c": 8.365}, "sites": [["Cr", "2a", 0, 0, 0], ["P", "2b", 0.5, 0, 0.3422], ["N", "2a", 0, 0, 0.227], ["N", "4e", 0.5, 0.2407, 0.9447]], "relaxed_in": "r²SCAN", "starting_structure": "a calculated one from the Alexandria database"}, "values": {"filled_shells": {"Cr 3d": {"electrons_per_atom": 4.3, "centre_eV": -3.35, "lower_mark_eV": -7.1, "upper_mark_eV": -0.7}, "P 3p": {"electrons_per_atom": 1.3, "centre_eV": -7.28, "lower_mark_eV": -10.5, "upper_mark_eV": -3.6}, "N 2p": {"electrons_per_atom": 4.2, "centre_eV": -4.76, "lower_mark_eV": -8.6, "upper_mark_eV": -1.6}}, "states_at_the_fermi_level_per_eV_per_atom": 0.22, "mean_states_per_eV_per_atom_in_ranges_from_the_fermi_level": {"−1.5 to 0 eV": 0.32, "−0.3 to 0 eV": 0.18, "0 to 0.3 eV": 0.38, "0 to 1.5 eV": 0.27}, "shares_at_the_fermi_level_percent": {"Cr 3d": 48, "N 2p": 43, "P 3p": 3, "the rest": 5}, "states_at_the_fermi_level_per_eV_per_atom_of_its_element": {"Cr 3d": 0.54, "P 3p": 0.034, "N 2p": 0.16}}, "ground_state": {"method": "r²SCAN", "program": "our DFT code", "energy_above_hull_meV_per_atom": 157, "magnetic_order": "antiferromagnetic"}, "notes_on_the_results": {"notes": ["What a shell has below the lowest energy that is counted, as in the 2s bands of N, O and F, is left out, so its count can be short. That limit may run through a band here, so the marks and centres of P 3p may depend on it.", "Within 1.5 eV of the Fermi level the density of states, per eV and atom and averaged over about 0.1 eV, is highest (0.70) at −1.10 eV. It stays above half of that from −1.28 to −0.93 eV. Within 1.5 eV of the Fermi level it is lowest (0.006) at +1.45 eV.", "The remaining notes are on the crystal's structure and ground state.", "Against the structure on which the magnetic orders were first compared, the lowest one's relaxation strains the crystal by up to 1.5% and shifts atoms by up to 0.05 Å."]}, "run_times": {"this_property": ["Our DFT code, r²SCAN single point with density of states (10 atoms, 448 k-points, 2,700-point k-mesh for the density of states, spin-polarised): 53 s on 16 vCPUs (Intel Xeon)."]}}